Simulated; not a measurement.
{"formula": "Ca3MnNi8", "space_group": "R3m", "property": "electric field gradients and quadrupole couplings", "method": {"name": "r²SCAN", "program": "our DFT code", "known_error": "In our tests on 74 crystals, none a known magnet or with a U, 83 quadrupole couplings lay typically 10% from the measured ones, but small ones can be far off, and in four salts with nearly degenerate d orbitals Fe's Mössbauer splittings were mostly 1.6 to 3 times too large."}, "notes": ["The gradients are for atoms at rest. Vzz is the tensor's principal value of largest size. A coupling is the size of eQVzz/h, for the isotope's tabulated quadrupole moment Q (Stone, IAEA, INDC(NDS)-0833, 2021). A site's number counts its element's sites in the structure's order.", "The gradient at Ni1, Ni2, Ni3 and Ni4 is less sure than the known error says. In our repeats of gradients over 0.3 × 10²¹ V/m² that passed our other checks, our DFT code's and VASP's sizes differed by over a quarter at 17 of 48 sites of Ni and 12 of 44 of Ir, against 4% of all others.", "The gradients are those of the magnetic state, whose order, uneven filling of the orbitals or slight distortion can give a site a gradient or an asymmetry that the structure's symmetry forbids. Where it makes a site's atoms differ, the largest is given. An NQR line leaves out the hyperfine field of that order, which would split it.", "The remaining notes are on the crystal's structure and ground state.", "r²SCAN can give a metal moments that are too large, or that the real one lacks, and can choose the wrong order."], "values": {"sites": {"Ca1": {"Vzz_1e21_V_per_m2": 1.5, "asymmetry": 0.0, "isotope": "43Ca", "quadrupole_coupling_size_MHz": 1.48, "highest_NQR_line_MHz": 0.317}, "Ca2": {"Vzz_1e21_V_per_m2": -0.12, "asymmetry": 0.0, "isotope": "43Ca", "quadrupole_coupling_size_MHz": 0.115, "highest_NQR_line_MHz": 0.025}, "Ca3": {"Vzz_1e21_V_per_m2": -1.15, "asymmetry": 0.0, "isotope": "43Ca", "quadrupole_coupling_size_MHz": 1.13, "highest_NQR_line_MHz": 0.243}, "Mn": {"Vzz_1e21_V_per_m2": -0.38, "asymmetry": 0.0, "Vzz_axis": "along c (towards a neighbouring Ca)", "isotope": "55Mn", "quadrupole_coupling_size_MHz": 2.99, "highest_NQR_line_MHz": 0.898}, "Ni1": {"Vzz_1e21_V_per_m2": -0.47, "asymmetry": 0.0, "isotope": "61Ni", "quadrupole_coupling_size_MHz": 1.85, "highest_NQR_line_MHz": 0.923}, "Ni2": {"Vzz_1e21_V_per_m2": -3.83, "asymmetry": 0.0, "isotope": "61Ni", "quadrupole_coupling_size_MHz": 15.0, "highest_NQR_line_MHz": 7.5}, "Ni3": {"Vzz_1e21_V_per_m2": -1.93, "asymmetry": 0.56, "isotope": "61Ni", "quadrupole_coupling_size_MHz": 7.55, "highest_NQR_line_MHz": 3.97}, "Ni4": {"Vzz_1e21_V_per_m2": -1.84, "asymmetry": 0.79, "isotope": "61Ni", "quadrupole_coupling_size_MHz": 7.22, "highest_NQR_line_MHz": 3.97}}}, "structure": {"cell": {"a": 4.946, "c": 24.306}, "sites": [["Ca", "3a", 0, 0, 0], ["Ca", "3a", 0, 0, 0.1268], ["Ca", "3a", 0, 0, 0.5054], ["Mn", "3a", 0, 0, 0.6283], ["Ni", "3a", 0, 0, 0.3139], ["Ni", "3a", 0, 0, 0.8145], ["Ni", "9b", 0.1654, 0.8346, 0.9008], ["Ni", "9b", 0.1696, 0.8304, 0.3947]], "relaxed_in": "r²SCAN", "starting_structure": "a calculated one from the Alexandria database"}, "ground_state": {"method": "r²SCAN", "program": "our DFT code", "energy_above_hull_meV_per_atom": 37, "magnetic_order": "ferromagnetic"}, "notes_on_the_results": {"notes": ["By Löwdin's projections, Mn's d orbitals hold 5.46 electrons, and dxy + dx²−y² − (dxz + dyz)/2 − dz² is −0.01, with z along the axis of Vzz. These counts move charge from anions to cations, so they compare only between sites with like neighbours, and to about 0.03 electron. A positive imbalance makes Vzz more positive, but uneven p orbitals, which aren't counted, often outweigh it.", "At Ca1, Ca2, Ca3, Ni1, Ni2, Ni3 and Ni4, a coarser mesh of k-points may change the gradient by up to a quarter, or by 0.04 × 10²¹ V/m² where it is small."]}, "run_times": {"this_property": ["Our DFT code, r²SCAN single point with electric field gradients, 2 runs (12 atoms, spin-polarised): 48 s (500 k-points) and 1.7 min (1,323 k-points) on 16 vCPUs (AMD EPYC).", "Our DFT code, r²SCAN single point (12 atoms, 512 k-points, spin-polarised): 58 s on 16 vCPUs (AMD EPYC).", "Together these used 55 vCPU-minutes."]}}